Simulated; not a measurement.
{"formula": "Al6Am4O12Se", "space_group": "I-43m", "property": "magnetic ground state among collinear orders", "method": {"name": "r²SCAN", "program": "dft", "known_error": "On compounds of Ce, Yb and the actinides in our tests, it told rightly whether a magnet has a net moment or is an antiferromagnet in 29 of 41, and gave moments to 30 of 43 that have no magnetic order."}, "notes": ["The moments are spins alone, and a site's is that within a sphere whose radius is about 0.4 of its atom's shortest bond.", "The values with spin–orbit coupling rest on a further run, with no atom moved and the spins started along c. All the others leave it out.", "Nearly all the compounds of Am from which the hull is built are copies of like elements' compounds, so a missing competing phase is likelier than usual.", "A partly filled 5f shell has several states in r²SCAN, and a calculation can end in one that is up to 0.1 eV per atom above the lowest, with another gap and another ranking of the magnetic orders. In our tests against measurement, r²SCAN bound trivalent americium too weakly, by about 0.8 eV for each Am atom, and tetravalent by 0.4. So it can make americium divalent where it really isn't.", "The moments on americium are the spins alone, without the orbital moment. In trivalent americium, the usual kind, the orbital moment cancels the spin, so americium may really have no moment.", "r²SCAN puts the filled 5f levels of americium too high and the empty ones too low, so the real gap may be much wider than r²SCAN's, as it was by 1.5 to 2 eV in our tests of three dioxides.", "The ground state's band edges weren't searched for again with spin–orbit coupling, so its gap with that may be too wide. The ground state's two gaps alone don't show whether spin–orbit coupling has inverted the bands.", "With spin–orbit coupling a gap in r²SCAN is usually too narrow, unless the bands are inverted, so it needn't be nearer the real one than the gap without."], "caution": "Some of these results are doubtful; see the notes after them.", "structure": {"cell": {"a": 9.277}, "sites": [["Al", "12d", 0.25, 0.5, 0], ["Am", "8c", 0.1853, 0.1853, 0.1853], ["O", "24g", 0.1495, 0.1495, 0.4435], ["Se", "2a", 0, 0, 0]], "relaxed_in": "r²SCAN", "starting_structure": "a guess, made by putting other elements into another crystal's structure, with its cell estimated from like compounds, by learned potentials and a fit to DFT's volumes"}, "values": {"magnetic_order": "antiferromagnetic", "kind_of_order_is_decided_in_this_method": true, "net_moment_μB_per_formula_unit": 0.0, "site_moments_μB": {"Am": [6.13, -6.13], "Se": [0.08, -0.08]}, "with_spin_orbit": {"sizes_of_spin_moments_μB": {"Am": 5.94}}, "without_it_on_the_same_k_points": {"sizes_of_spin_moments_μB": {"Am": 6.13}}, "list_of_orders": [{"order": "the ground state's order (spins opposed in none of the Am–Am pairs at 4.86 Å and all at 4.94 Å)", "energy_meV_per_magnetic_atom": -4.0}, {"order": "spins opposed in none of the Am–Am pairs at 4.86 Å and half at 4.94 Å", "energy_meV_per_magnetic_atom": -2.2}, {"order": "parallel spins", "energy_meV_per_magnetic_atom": 0}, {"order": "spins opposed in half of the Am–Am pairs at 4.86 Å and half at 4.94 Å", "energy_meV_per_magnetic_atom": 0.8}]}, "ground_state": {"method": "r²SCAN", "program": "dft", "energy_above_hull_meV_per_atom": 9}, "notes_on_the_results": {"notes": ["By their coarse meshes of k-points, the list's energies can be several meV off.", "Spins are parallel out to 4.86 Å, and opposed in all of the Am–Am pairs at 4.94 Å and in none at 6.78 Å. The spins form (111) layers 1.4 Å apart, two up and two down.", "This is the lowest state found from six collinear starts. The list's distances and energies, per Am, are from rougher runs with fewer k-points, on the structure relaxed from parallel spins. With the full k-points, and relaxed only where that promised a gain, this state lies 4.1 meV per Am below parallel spins. Relaxing this order promised next to no gain, so its structure is the one to which the parallel start relaxed. The list leaves out further states, from +1.3 up. In the list, the state at 0 is a metal."]}}